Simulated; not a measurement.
{"series": "Splitting the dimer of SnZ2, in the gas", "what_changes": "the ligand Z", "about": "These values are gathered from the members' own records, and the series may have further members that aren't given here. A pair of members is compared in the methods that have both. The methods disagree on it if two put it in opposite orders, each by more than any stated margin, and it's otherwise too close to tell if one is within that margin. Signs are counted likewise. A percentage is null where the mean size is within the margin. Agreement between methods doesn't show that they're right.", "quantities": [{"quantity": "the reaction's enthalpy at 298 K, in kJ/mol", "methods_and_checks": ["Single points, in Gaussian bases, on PBE0-D3(BJ) structures, with shared vibrational and spin–orbit terms. CCSD(T) is in a triple-zeta basis, with MP2's correction to quadruple zeta. A member may never have been made. The check that follows covers only the members that are marked as within it. On 20 measured enthalpies of splitting dimers (halides of Li, Na, K, Al, Ga, In, Sn and Fe, and Al2Me6), ωB97M-V is off by a mean of 5 kJ/mol (3.1%), and passes the marks that were set beforehand."], "members": [{"member": "SnH2 (Z = H)", "note": "The dimer is bridged by 2 H.", "ωB97M-V": 148.2, "PBE0-D3(BJ)": 166.3, "r²SCAN-D4": 173.1, "ωB97M(2)": 155.4, "CCSD(T)": 152.4}, {"member": "SnMe2 (Z = Me)", "note": "It's within the check. The dimer is held by a bond between its centres, with no bridge.", "ωB97M-V": 116.8, "PBE0-D3(BJ)": 129.0, "r²SCAN-D4": 123.9, "ωB97M(2)": 122.9, "CCSD(T)": 119.0}, {"member": "SnEt2 (Z = Et)", "note": "It's within the check. The dimer is held by a bond between its centres, with no bridge.", "ωB97M-V": 124.7, "PBE0-D3(BJ)": 135.5, "r²SCAN-D4": 130.4, "ωB97M(2)": 130.1, "CCSD(T)": 128.1}, {"member": "SnF2 (Z = F)", "note": "It's within the check. The dimer is bridged by 2 F.", "ωB97M-V": 159.8, "PBE0-D3(BJ)": 150.0, "r²SCAN-D4": 161.6, "ωB97M(2)": 155.1, "CCSD(T)": 156.7}, {"member": "SnCl2 (Z = Cl)", "note": "It's within the check. The dimer is bridged by 2 Cl.", "ωB97M-V": 108.9, "PBE0-D3(BJ)": 109.7, "r²SCAN-D4": 109.3, "ωB97M(2)": 106.9, "CCSD(T)": 105.8}, {"member": "SnBr2 (Z = Br)", "note": "It's within the check. The dimer is bridged by 2 Br.", "ωB97M-V": 105.8, "PBE0-D3(BJ)": 109.5, "r²SCAN-D4": 104.8, "ωB97M(2)": 105.6, "CCSD(T)": 105.1}, {"member": "SnI2 (Z = I)", "note": "It's within the check. The dimer is bridged by 2 I.", "ωB97M-V": 106.9, "PBE0-D3(BJ)": 114.0, "r²SCAN-D4": 102.1, "ωB97M(2)": 107.5, "CCSD(T)": 105.9}, {"member": "Sn(NH2)2 (Z = NH2, amido)", "note": "The dimer is bridged by 2 NH2.", "ωB97M-V": 137.4, "PBE0-D3(BJ)": 139.9, "r²SCAN-D4": 140.8, "ωB97M(2)": 139.3, "CCSD(T)": 142.5}, {"member": "Sn(NMe2)2 (Z = NMe2, dimethylamido)", "note": "The dimer is bridged by 2 NMe2.", "ωB97M-V": 136.8, "PBE0-D3(BJ)": 124.7, "r²SCAN-D4": 121.4, "ωB97M(2)": 136.0, "CCSD(T)": 140.2}, {"member": "Sn(NEtMe)2 (Z = NEtMe, ethylmethylamido)", "note": "The dimer is bridged by 2 NEtMe.", "ωB97M-V": 134.8, "PBE0-D3(BJ)": 122.0, "r²SCAN-D4": 116.9, "ωB97M(2)": 131.5}, {"member": "Sn(NEt2)2 (Z = NEt2, diethylamido)", "note": "The dimer is bridged by 2 NEt2.", "ωB97M-V": 137.8, "PBE0-D3(BJ)": 122.9, "r²SCAN-D4": 117.3, "ωB97M(2)": 132.6}, {"member": "Sn(OH)2 (Z = OH, hydroxo)", "note": "The dimer is bridged by 2 OH.", "ωB97M-V": 157.1, "PBE0-D3(BJ)": 146.7, "r²SCAN-D4": 156.0, "ωB97M(2)": 153.6, "CCSD(T)": 154.5}, {"member": "Sn(OMe)2 (Z = OMe, methoxo)", "note": "The dimer is bridged by 2 OMe.", "ωB97M-V": 172.9, "PBE0-D3(BJ)": 159.5, "r²SCAN-D4": 163.2, "ωB97M(2)": 167.8, "CCSD(T)": 171.6}, {"member": "Sn(OEt)2 (Z = OEt, ethoxo)", "note": "The dimer is bridged by 2 OEt.", "ωB97M-V": 175.9, "PBE0-D3(BJ)": 163.2, "r²SCAN-D4": 165.9, "ωB97M(2)": 170.8, "CCSD(T)": 174.3}, {"member": "Sn(OiPr)2 (Z = OiPr, isopropoxo)", "note": "The dimer is bridged by 2 OiPr.", "ωB97M-V": 178.5, "PBE0-D3(BJ)": 163.1, "r²SCAN-D4": 164.1, "ωB97M(2)": 168.8}, {"member": "Sn(OtBu)2 (Z = OtBu, tert-butoxo)", "note": "The dimer is bridged by 2 OtBu.", "ωB97M-V": 176.7, "PBE0-D3(BJ)": 159.2, "r²SCAN-D4": 165.1, "ωB97M(2)": 168.4}], "agreement": {"margin": 4.0, "all methods": {"on_each_member's_sign": {"agree": 16, "disagree": 0}, "on_each_pair's_order": {"agree": 89, "disagree": 13, "too_close_to_tell": 18}}, "PBE0-D3(BJ) against ωB97M-V": {"on_each_member's_sign": {"agree": 16, "disagree": 0}, "on_each_pair's_order": {"agree": 92, "disagree": 10, "too_close_to_tell": 18}, "mean_difference": -3.99, "mean_absolute_difference_as_percent_of_the_mean_size": 7.6, "mean_absolute_difference_in_changes_between_members_as_percent_of_their_mean_size": 43.8}, "r²SCAN-D4 against ωB97M-V": {"on_each_member's_sign": {"agree": 16, "disagree": 0}, "on_each_pair's_order": {"agree": 89, "disagree": 11, "too_close_to_tell": 20}, "mean_difference": -3.94, "mean_absolute_difference_as_percent_of_the_mean_size": 6.6, "mean_absolute_difference_in_changes_between_members_as_percent_of_their_mean_size": 43.3}, "ωB97M(2) against ωB97M-V": {"on_each_member's_sign": {"agree": 16, "disagree": 0}, "on_each_pair's_order": {"agree": 100, "disagree": 0, "too_close_to_tell": 20}, "mean_difference": -1.67, "mean_absolute_difference_as_percent_of_the_mean_size": 3.0, "mean_absolute_difference_in_changes_between_members_as_percent_of_their_mean_size": 19.1}, "CCSD(T) against ωB97M-V": {"on_each_member's_sign": {"agree": 12, "disagree": 0}, "on_each_pair's_order": {"agree": 59, "disagree": 0, "too_close_to_tell": 7}, "mean_difference": 0.408, "mean_absolute_difference_as_percent_of_the_mean_size": 1.9, "mean_absolute_difference_in_changes_between_members_as_percent_of_their_mean_size": 11.7}}}]}